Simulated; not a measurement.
{"film": "Mo", "face": "Mo(110)", "precursor": "MoO2I2", "co_reactants": ["SiH4"], "about": "A calculated cycle of thermal atomic layer deposition (ALD), in growth on one face of the film itself, so it says nothing of nucleation on another material. Its values are calculated, and use a measurement only where they say so. The precursor and the process may never have been tried, and volatility wasn't calculated. * marks an adsorbed species, (g) a gas and (s) a solid. Formulas show which atoms are joined, and no multiple bonds.", "caveat": "In rev-vdW-DF2's tests of this slab with Cl, CO and an adatom, a finer k-mesh than the energies' moved an energy of adsorption by up to 0.03 eV (1.5%), a wider cell (where the site was the same) by 0.02 eV (0.8%), and more held layers by 0.02 eV (0.9%), where the percentages are of those energies' mean size.", "series": ["Thermal ALD on Mo(110) with SiH4, in which the metal's precursor changes", "Thermal ALD on Mo(110) from MoO2I2, in which the co-reactant changes", "Thermal ALD from MoO2I2 and SiH4, in which the film or its face changes"], "conditions": "MoO2I2 at 10 Pa for 2 s, then SiH4 at 100 Pa for 10 s, each followed by 5 s in vacuum.", "method": {"slab": "The slab was cut from the crystal at rev-vdW-DF2's lattice (a = 3.149 Å), and is 6.7 Å thick, with its lowest 50% of atoms held.", "dft": "Plane-wave PAW DFT in our DFT code. Each adsorbed fragment and each step was calculated alone on a slab about 11 to 14 Å wide. Learned potentials proposed poses and paths, and rev-vdW-DF2 gave the structures and the adsorbates' harmonic vibrations. r²SCAN+rVV10, optB88-vdW and RPBE are single points on those. optB88-vdW is close kin to rev-vdW-DF2, so their agreement shows little. RPBE has no dispersion, and can leave a molecule unbound on those structures, which acts as a false barrier to its landing, so its kinetics means little for bulky precursors.", "network": "The steps were listed by rule: the loss of each ligand, the scissions of small fragments, chosen transfers of H and of ligands, and the ways to volatile products. A step outside that list may be faster. A metal complex or silane that any of our cycles doses is taken only in the pose in which it lands, even where a step makes it on the face. Some have a form that is lower by 0.2 to about 2 eV, so such a step can be far too slow.", "rates": "Harmonic transition-state theory, on the adsorbates' own modes less a saddle's lowest, with those under 50 cm⁻¹ raised to that, and ideal gases with their full entropy. There's no tunnelling, and equivalent paths count once. Diffusion and a molecule's landing in its adsorbed state are assumed to have no barrier. An atom joins or leaves a solid, with no barrier, as a bare adatom. On a flat face a lone one usually lies well above the solid, so the last ligand may leave more easily at a real step or island. A metal atom can also do so with one of the face's O, as at a kink, and in a further run with one halogen. Either can give etching, which may or may not be real. Where DFT's layers of a compound film's own elements, or of Al or Zn, gather into islands, atoms also pass straight between those and the solids, which can speed etching as well as growth, though a step's values are a lone adatom's. Other atoms first have to leave theirs.", "simulation": "Our own mean-field rate equations, with 15 sites a nm² and nothing fitted to measurements, ran from the clean face for up to 100 cycles. Residues can go on building up for thousands, so even a growth that isn't marked as still changing may later fall, or stop. By-products never return, one with a metal, Si or B but no C or H leaves no faster than its vapour pressure in that functional allows (where it isn't also a reactant, and the calculated solids and 100 Pa of O2 can make it up; RPBE's is often many powers of ten above the others', and can give false etching), and the face keeps its structure. In a cycle, residues stay on top and block the face, and a solid that their chemical potentials favour is only noted. The precursor was also run by itself, on the steps that all its cycles on this face share, and once more with its metal's carbides, nitrides, oxides and phosphides free to grow and one atomic layer of the film within reach. Any carbon of its own can also become graphite, with no barrier, in a third such run, and in no other. In those three its own O, and its N except on a nitride, are crowded as its other fragments are. No other solid has a surface of its own, so the model can miss the growth of an oxide that ends a real window. The cycles ended sooner only where they repeated exactly, or were very slow to integrate. Any others are marked as still changing if their deposit varied by over 5% plus 0.005 atoms a nm² in the last 30, unless they swing. A swing's mean can depend on the time steps. Si or B that nothing takes up stays adsorbed, so its dose limits itself by assumption. Bare foreign adatoms that are under 1e-20 a site name no solid, unless the face also holds islands of them, or bare carbon chains. A gas whose solids weren't calculated is assumed to have another halide's vapour pressure: MoOI4 takes MoOBr4's. In rev-vdW-DF2 at 300 °C, 37 pairs of one metal's like chlorides, bromides and iodides, of which at least one was under 100 Pa, differed by a mean 0.8 powers of ten (6% of the free energy of vaporisation), and Mo's and Rh's fluorides by up to 4.", "crowding": "A fragment's binding weakens as in DFT's layers of it, or of one with the same two or more atoms other than H, and steeply beyond the densest, which a small cell can make too sharp for a large ligand. Any other, and NH3, is raised by the layer's spreading pressure times its van der Waals footprint, and if it's volatile by at most its binding. Any attraction in DFT's layers is left out, unless single atoms gather into islands. A gas with a calculated vapour pressure counts as volatile above 1e-4 Pa, a sharp switch that can itself start or stop the growth. Only this cycle's own layers lend their curves, so another cycle on this face may crowd the same fragment differently. A molecule that may lie on top of the layer takes almost no room, so one that evaporates slowly can pile up past a layer. A metal complex's saddle is raised as its reactants are, and any other by the mean of its two sides. There are no hydrogen bonds between unlike species, so NH3 and H2O are hindered too much. In 5678 of our rev-vdW-DF2 calculations of a fragment or a saddle in a layer of another, made after this rule was chosen, the mean rise was 0.52 eV, and 0.80 eV by this rule, whose mean error was 0.50 eV (77% of the rises' mean size). 40% of those layers were of O, CO, Cl or F, and 75% on pure metals. A full layer can jam, since a step's products need their whole size in it, which can give a false lack of growth. Growth can be very sensitive to those sizes: making one residue 7% smaller cut one cycle's a hundredfold, and giving fragments that differ only in H their own sizes, in place of one, moved some onsets by over 200 K, in several functionals alike. The model also assumes that H crowds only H, that bare metal atoms crowd only each other, that a co-reactant's own O, N, halogen, Si, B, Al or Zn species crowd only each other (but for O beside a halide or oxide precursor), and that all the rest crowd each other. In DFT's layers those groups do crowd each other. The assumption stands in for a real layer's defects and for reactions on top of it, so the groups' amounts can add up to more than a real face holds. One further run has a single group."}, "checks_against_measurements": ["This model missed our pass mark against published processes (70% of each outcome right, and temperatures within 50 K, better than guessing their median and 75% in order). So did an earlier version, whose cases guided its changes. It ran at its own doses, on flat faces, and is fitted to no case, but wasn't built blind to any. Growth counted, self-limited or not, at any temperature that the paper tried, unless one foreign solid stayed favoured. The figures are rev-vdW-DF2's. Its new cases are too few for a pass. Of 6 processes that grew the metal, it grew it in 3, but all of those are just old cases with one more dose. In 6 that grew an oxide or a nitride, it grew no metal, but nothing else either. For 7 precursors, its temperatures of decomposition were a mean 219 K from the published ones (42% of the absolute temperature; +162 K with its sign), or 120 K (23%; +40 K) if their carbon can become graphite, against 85 K for guessing their median. Many of the published ones are only upper bounds, and one is disputed. On the old cases, which are no test of the changes, it grew the metal in 19 of the 24 that did (RPBE in 4, and rev-vdW-DF2 in 2 if every adsorbate crowds every other), and wrongly in 3 of the 11 that didn't. It was off by 78 K (16%; +58 K) in 18 lowest reported temperatures of growth, against 47 K for guessing, and by 267 K (50%; +255 K) in 8 of decomposition, or 126 K (24%; +37 K) with graphite, against 86 K. Temperatures outside 50 to 650 °C count as those ends, and without graphite 9 of the 15 precursors didn't decompose below 650 °C. Most of the processes that grew the metal burn the ligands of Ru, Rh or Ir, and none confirms the model's growth from a chloride, or of a silicide or an aluminide.", "Against the tabulated enthalpies of 26 whole reactions of 12 precursors (halides, carbonyls and RuO₄), for each molecule of precursor, the mean absolute error was 1.57 eV (47% of the mean size) in rev-vdW-DF2, 1.59 (47%) in r²SCAN+rVV10, 1.94 (57%) in optB88-vdW and 1.76 (52%) in RPBE. Every one was too far uphill in every method, so the methods' spread doesn't show this error. VASP repeated three of them in all but RPBE, and was a further 0.05 to 0.36 eV uphill (2% to 13% of the error). In rev-vdW-DF2, 93 differences between them of over 0.3 eV (5.1 on average) were 15% off, and 95% had the right sign. So rev-vdW-DF2 missed our pass mark (0.5 eV and 15%). For 3 that burn two precursors' ligands, the mean absolute error was 5.53 eV (8.9% of the mean size) in rev-vdW-DF2, 4.46 (7.1%) in r²SCAN+rVV10, 5.67 (9.1%) in optB88-vdW and 4.88 (7.8%) in RPBE. So rev-vdW-DF2 missed our pass mark (the same).", "Against 15 barriers of small molecules on Ru, Rh, Ir and NiAl, derived from measurements (three are those of functionals that match molecular beams, one of them RPBE), the mean absolute error was 0.41 eV (46% of the mean size) in rev-vdW-DF2, 0.50 (55%) in r²SCAN+rVV10, 0.35 (39%) in optB88-vdW and 0.16 (18%) in RPBE. On average rev-vdW-DF2 put the 7 from the gas 0.56 eV (77%) too low, the 5 splittings on the surface 0.29 eV (31%) too low and the 3 recombinations 0.28 eV (22%) too high. In rev-vdW-DF2, 29 differences between them of over 0.2 eV (0.87 on average) were 58% off, and 86% had the right sign. So rev-vdW-DF2 missed our pass mark (0.2 eV and 25%, with differences under 50% off and 85% right in sign). RPBE met it. Trends between faces are barely tested. No measured case had a halogen, a precursor or a large ligand, or was on Mo or a silicide.", "Against 9 binding energies of H, O and small molecules on Ru, Rh and Ir, derived from measurements, the mean absolute error was 0.33 eV (29% of the mean size) in rev-vdW-DF2, 0.49 (43%) in r²SCAN+rVV10, 0.33 (29%) in optB88-vdW and 0.29 (25%) in RPBE. In rev-vdW-DF2, all of them were too strong. RPBE's error is mostly that of NH₃ and two alkanes, which it binds too weakly or not at all. In rev-vdW-DF2, 7 differences between them of over 0.2 eV (0.61 on average) were 25% off, and 100% had the right sign. So rev-vdW-DF2 missed our pass mark (0.2 eV and 25%, with differences under 50% off and 85% right in sign). Trends between faces are barely tested. No measured case had a halogen, a precursor or a large ligand, or was on Mo or a compound."], "this_network": {"fragments": 46, "steps": {"with a saddle": 48, "with no saddle on their lowest proposed path": 4, "with an estimated top": 2, "dropped, since a fragment of theirs falls apart by itself": 16, "left out for want of a value": 2}, "layers": 7, "left_out": ["MoI* + H* → Mo* + HI*", "SiI* + H* → HI* + Si*"]}, "how_steps_are_given": "Each functional's list is the reaction energy and the barrier (electronic, in eV), and log10 of the rate constant per second at 200, 300 and 400 °C. All are for the bare face, and count from reactants that lie apart, so crowding changes them. A rate is the constant times each reactant's coverage, and a landing's is for one site at its dose's pressure. The bonds and the prefactor are rev-vdW-DF2's, and the prefactor goes with the electronic barrier at 300 °C. The lists of fastest steps rank only scissions, chosen transfers and desorption, and not additions or most other reverse steps, which may be faster.", "cycle": {"simulation": "rev-vdW-DF2's at 400 °C", "outcome": "no growth of Mo, with solid Si favoured", "route": "A closed route for one unit of film, which doesn't run at any useful rate. It's pieced together from the commonest steps in any of that simulation's cycles, with a preference for taking up a co-reactant and for ordinary by-products.", "net": {"reaction": "MoO2I2(g) + 2 SiH4(g) → Mo(s) + 2 SiO(g) + 3 H2(g) + 2 HI(g)", "electronic energy, and free energy at 200, 300 and 400 °C with each gas at 1 bar, in eV": {"rev-vdW-DF2": [3.19, 0.54, 0.04, -0.46], "r²SCAN+rVV10": [3.92, 1.27, 0.77, 0.26], "optB88-vdW": [3.36, 0.72, 0.22, -0.29], "RPBE": [3.54, 0.89, 0.39, -0.12]}, "agreement": "The functionals agree on the sign at 300 °C, where they differ by up to 0.73 eV, or 206% of its mean size.", "by_other_methods": {"about": "Enthalpy at 298 K, partly from measurement. The gases and the solid's free atoms are in each method, in Gaussians, with rev-vdW-DF2's vibrations. The atoms condense by their elements' measured enthalpies of sublimation (CRC Handbook, 2000), and a compound forms from its elements in rev-vdW-DF2. It has no spin–orbit coupling, whose lowering of a heavy atom would put deposition further downhill. No rate or simulation uses it. Against the tabulated enthalpies of 12 reductions of gaseous halides and oxides by H₂, the mean absolute error was 0.46 eV (20% of the mean size) in ωB97M-V, 0.55 (23%) in ωB97M(2) and 0.35 (15%) in CCSD(T). So ωB97M-V missed our pass mark (0.5 eV and 15%). On the 26 reactions by which the slabs' methods were checked, the mean absolute error was 0.72 eV (21% of the mean size) in ωB97M-V, 0.85 (25%) in ωB97M(2) and 0.32 (9.4%) in CCSD(T). On the 3 that burn ligands, the mean absolute error was 1.68 eV (2.7% of the mean size) in ωB97M-V, 1.68 (2.7%) in ωB97M(2) and 0.32 (2.1%) in CCSD(T) (on the 1 that gave a value). No scored case had Rh or Ir.", "enthalpy_at_25_°C_eV": {"CCSD(T)": 1.99, "ωB97M-V": 1.31, "ωB97M(2)": 2.45}}}, "doses": [{"dose": "MoO2I2", "sum": "MoO2I2(g) + 2 H* → Mo(s) + 2 HI(g) + 2 O*", "steps": [{"step": "MoO2I2(g) → MoO2I2*", "rev-vdW-DF2": [-6.28, 0.0, 3.6, 3.6, 3.5], "r²SCAN+rVV10": [-7.0, 0.0, 3.6, 3.6, 3.5], "optB88-vdW": [-6.14, 0.0, 3.6, 3.6, 3.5], "RPBE": [-4.01, 0.0, 3.6, 3.6, 3.5]}, {"step": "MoO2I2* → MoO2I* + I*", "rev-vdW-DF2": [-0.36, 0.35, 9.0, 9.6, 10.1], "r²SCAN+rVV10": [-0.3, 0.39, 8.6, 9.3, 9.8], "optB88-vdW": [-0.38, 0.29, 9.6, 10.2, 10.5], "RPBE": [-0.38, 0.33, 9.2, 9.8, 10.3], "bonds_at_the_saddle": "Mo–I 3.85 Å", "log10_prefactor": 12.7}, {"step": "MoO2I* → MoO2* + I*", "rev-vdW-DF2": [-0.18, 0.1, 11.1, 11.3, 11.4], "r²SCAN+rVV10": [-0.19, 0.12, 10.9, 11.1, 11.3], "optB88-vdW": [-0.18, 0.08, 11.4, 11.5, 11.6], "RPBE": [-0.21, 0.06, 11.5, 11.6, 11.7], "bonds_at_the_saddle": "Mo–I 4.12 Å", "log10_prefactor": 12.2}, {"step": "MoO2* → MoO* + O*", "rev-vdW-DF2": [0.02, 10.8, 11.1, 11.3], "r²SCAN+rVV10": [-0.01, 10.8, 11.1, 11.3], "optB88-vdW": [-0.01, 0.15, 11.0, 11.3, 11.5], "RPBE": [-0.07, 0.07, 11.8, 11.9, 12.0], "bonds_at_the_saddle": "Mo–O 3.15 Å", "log10_prefactor": 12.6}, {"step": "MoO* → Mo(s) + O*, as at a kink, with no saddle by assumption", "reaction_energy_eV": {"rev-vdW-DF2": -1.58, "r²SCAN+rVV10": -1.63, "optB88-vdW": -1.51, "RPBE": -1.52}}, {"step": "H* + O* → OH*", "times": "2", "rev-vdW-DF2": [1.12, 1.76, -4.9, -1.6, 0.7], "r²SCAN+rVV10": [1.17, 1.86, -5.9, -2.5, 0.0], "optB88-vdW": [1.12, 1.82, -5.4, -2.1, 0.3], "RPBE": [1.11, 1.74, -4.6, -1.4, 0.8], "bonds_at_the_saddle": "O–H 1.16 Å", "log10_prefactor": 13.9}, {"step": "OH* + I* → HI* + O*", "times": "2", "rev-vdW-DF2": [1.33, 1.43, -0.7, 1.7, 3.4], "r²SCAN+rVV10": [1.49, 1.59, -2.4, 0.3, 2.2], "optB88-vdW": [1.32, 1.44, -0.8, 1.6, 3.3], "RPBE": [1.26, 1.45, -0.9, 1.5, 3.2], "bonds_at_the_saddle": "I–H 1.75 Å, H–O 1.74 Å", "log10_prefactor": 14.3}, {"step": "HI* → HI(g)", "times": "2", "rev-vdW-DF2": [0.91, 0.91, 5.8, 7.4, 8.5], "r²SCAN+rVV10": [1.01, 1.01, 4.8, 6.6, 7.8], "optB88-vdW": [0.89, 0.89, 6.1, 7.6, 8.7], "RPBE": [0.32, 0.32, 12.2, 12.6, 12.9], "log10_prefactor": 15.4}]}, {"dose": "SiH4", "sum": "2 SiH4(g) + 2 O* → 2 SiO(g) + 3 H2(g) + 2 H*", "steps": [{"step": "SiH4(g) → SiH4*", "times": "2", "rev-vdW-DF2": [-2.45, 0.0, 5.2, 5.1, 5.1], "r²SCAN+rVV10": [-2.78, 0.0, 5.2, 5.1, 5.1], "optB88-vdW": [-2.26, 0.0, 5.2, 5.1, 5.1], "RPBE": [-1.83, 0.0, 5.2, 5.1, 5.1]}, {"step": "SiH4* → SiH* + 3 H*, with no saddle by assumption", "times": "2", "note": "Many starts of SiH4* fell apart as they relaxed on the learned potential PET-MAD, so the simulation lets it split and rejoin with no saddle, beside any path that has one. DFT didn't test that.", "reaction_energy_eV": {"rev-vdW-DF2": -1.16, "r²SCAN+rVV10": -1.28, "optB88-vdW": -1.14, "RPBE": -1.11}}, {"step": "SiH* → Si* + H*", "times": "2", "rev-vdW-DF2": [-0.37, 0.33, 10.1, 10.6, 11.0], "r²SCAN+rVV10": [-0.38, 0.41, 9.3, 9.9, 10.4], "optB88-vdW": [-0.34, 0.35, 9.8, 10.4, 10.8], "RPBE": [-0.27, 0.41, 9.2, 9.9, 10.4], "bonds_at_the_saddle": "Si–H 2.07 Å", "log10_prefactor": 13.5}, {"step": "Si* + O* → SiO*", "times": "2", "rev-vdW-DF2": [0.95, 1.02, 2.3, 4.2, 5.5], "r²SCAN+rVV10": [1.07, 1.18, 0.6, 2.8, 4.3], "optB88-vdW": [0.94, 1.03, 2.2, 4.1, 5.5], "RPBE": [0.95, 1.08, 1.7, 3.7, 5.1], "bonds_at_the_saddle": "O–Si 2.13 Å", "log10_prefactor": 13.2}, {"step": "SiO* → SiO(g)", "times": "2", "rev-vdW-DF2": [3.34, 3.34, -18.6, -12.5, -8.2], "r²SCAN+rVV10": [3.79, 3.79, -23.3, -16.4, -11.6], "optB88-vdW": [3.25, 3.25, -17.6, -11.7, -7.6], "RPBE": [2.7, 2.7, -11.7, -6.8, -3.4], "log10_prefactor": 16.9}, {"step": "2 H* → H2*, with no saddle by assumption", "times": "3", "note": "Many starts of H2* fell apart as they relaxed on the learned potential PET-MAD, so the simulation lets it split and rejoin with no saddle, beside any path that has one. DFT didn't test that.", "reaction_energy_eV": {"rev-vdW-DF2": 1.01, "r²SCAN+rVV10": 1.13, "optB88-vdW": 0.99, "RPBE": 0.95}}, {"step": "H2* → H2(g)", "times": "3", "rev-vdW-DF2": [0.4, 0.4, 10.5, 11.1, 11.6], "r²SCAN+rVV10": [0.49, 0.49, 9.5, 10.3, 10.9], "optB88-vdW": [0.35, 0.35, 11.0, 11.6, 11.9], "RPBE": [0.21, 0.21, 12.6, 12.8, 13.0], "log10_prefactor": 14.7}]}]}, "competing_reactions": {"fastest_steps_of_each_reactant_and_ligand": {"MoO2I2*": [{"step": "MoO2I2* → MoO2* + 2 I*, with no saddle by assumption", "note": "Many starts of MoO2I2* fell apart as they relaxed on the learned potential PET-MAD, so the simulation lets it split and rejoin with no saddle, beside any path that has one. DFT didn't test that.", "reaction_energy_eV": {"rev-vdW-DF2": -0.54, "r²SCAN+rVV10": -0.49, "optB88-vdW": -0.56, "RPBE": -0.6}}, {"step": "MoO2I2* → MoO2I* + I*", "values": "as above"}, {"step": "MoO2I2* → MoOI2* + O*", "rev-vdW-DF2": [-0.27, 0.42, 8.5, 9.2, 9.8], "r²SCAN+rVV10": [-0.24, 0.45, 8.2, 9.0, 9.6], "optB88-vdW": [-0.32, 0.4, 8.7, 9.4, 10.0], "RPBE": [-0.33, 0.38, 8.9, 9.6, 10.1], "bonds_at_the_saddle": "Mo–O 2.69 Å", "log10_prefactor": 12.9}, {"step": "MoO2I2* → MoO2I2(g)", "rev-vdW-DF2": [6.28, 6.28, -47.5, -35.9, -27.9], "r²SCAN+rVV10": [7.0, 7.0, -55.2, -42.3, -33.3], "optB88-vdW": [6.14, 6.14, -46.0, -34.7, -26.9], "RPBE": [4.01, 4.01, -23.3, -16.0, -10.9], "log10_prefactor": 19.3}], "SiH4*": [{"step": "SiH4* → SiH3* + H*", "note": "Its lowest proposed path had no saddle. Any further barrier is the height of a pose on that path over the lowest one.", "rev-vdW-DF2": [-0.37, 0.0, 13.0, 13.1, 13.1], "r²SCAN+rVV10": [-0.39, 0.0, 13.0, 13.1, 13.1], "optB88-vdW": [-0.36, 0.0, 13.0, 13.1, 13.1], "RPBE": [-0.36, 0.0, 13.0, 13.1, 13.1], "log10_prefactor": 13.1}, {"step": "SiH4* → SiH* + 3 H*, with no saddle by assumption", "values": "as above"}, {"step": "SiH4* → SiH4(g)", "rev-vdW-DF2": [2.45, 2.45, -10.3, -5.7, -2.6], "r²SCAN+rVV10": [2.78, 2.78, -13.8, -8.7, -5.1], "optB88-vdW": [2.26, 2.26, -8.3, -4.1, -1.2], "RPBE": [1.83, 1.83, -3.6, -0.2, 2.1], "log10_prefactor": 15.8}]}, "the_precursor_alone": {"about": "One dose and purge of the precursor on the clean face at 400 °C, in rev-vdW-DF2's simulation.", "gases_given_off_less_taken_up_per_nm2": {"MoO2I2(g)": -11, "MoOI3(g)": 7.0, "I2(g)": 0.067, "MoOI2(g)": 0.014}, "left_on_each_nm2": {"O*": 14}, "doubt": "For its gases to leave at 400 °C, the model's crowding has to weaken their binding: MoOI3's by at least 4.2 eV. On a real face they may stay, or react in another way.", "one_of_its_routes": "MoO2I2(g) → 1/3 Mo(s) + 2/3 MoOI3(g) + 4/3 O*", "steps": [{"step": "MoO2I2(g) → MoO2I2*", "values": "as above"}, {"step": "MoO2I2* → MoOI2* + O*", "times": "2/3", "values": "as above"}, {"step": "MoO2I2* → MoO2* + 2 I*, with no saddle by assumption", "times": "1/3", "values": "as above"}, {"step": "MoOI2* + I* → MoOI3*", "times": "2/3", "rev-vdW-DF2": [0.24, 0.45, 7.8, 8.6, 9.2], "r²SCAN+rVV10": [0.24, 0.51, 7.1, 8.1, 8.7], "optB88-vdW": [0.25, 0.44, 7.9, 8.7, 9.3], "RPBE": [0.32, 0.48, 7.4, 8.3, 9.0], "bonds_at_the_saddle": "Mo–I 3.12 Å", "log10_prefactor": 12.5}, {"step": "MoOI3* → MoOI3(g)", "times": "2/3", "rev-vdW-DF2": [6.97, 6.97, -54.2, -41.4, -32.4], "r²SCAN+rVV10": [7.53, 7.53, -60.1, -46.3, -36.6], "optB88-vdW": [6.79, 6.79, -52.3, -39.8, -31.1], "RPBE": [4.58, 4.58, -28.7, -20.4, -14.5], "log10_prefactor": 19.9}, {"step": "MoO2* → MoO* + O*", "times": "1/3", "values": "as above"}, {"step": "MoO* → Mo(s) + O*, as at a kink, with no saddle by assumption", "times": "1/3", "values": "as above"}]}, "by_thermodynamics": {"about": "Each reactant's most favourable overall reaction by itself or with the film, whatever its rate, among the calculated solids and this network's gases, by rev-vdW-DF2's free energy at 300 °C.", "MoO2I2": {"reaction": "Mo(s) + MoO2I2(g) → MoI2(s) + MoO2(s)", "electronic energy, and free energy at 200, 300 and 400 °C with each gas at 1 bar, in eV": {"rev-vdW-DF2": [-2.69, -1.48, -1.24, -1.01], "r²SCAN+rVV10": [-3.13, -1.92, -1.68, -1.45], "optB88-vdW": [-2.95, -1.74, -1.5, -1.27], "RPBE": [-0.73, 0.47, 0.71, 0.95]}, "agreement": "The functionals disagree on the sign at 300 °C, where they differ by up to 2.39 eV, or 186% of its mean size."}, "SiH4": {"reaction": "3 Mo(s) + SiH4(g) → Mo3Si(s) + 2 H2(g)", "electronic energy, and free energy at 200, 300 and 400 °C with each gas at 1 bar, in eV": {"rev-vdW-DF2": [-1.44, -1.94, -2.03, -2.13], "r²SCAN+rVV10": [-1.55, -2.05, -2.14, -2.23], "optB88-vdW": [-1.19, -1.69, -1.78, -1.88], "RPBE": [-1.24, -1.74, -1.83, -1.93]}, "agreement": "The functionals agree on the sign at 300 °C, where they differ by up to 0.36 eV, or 19% of its mean size."}}, "decomposition_in_the_gas": {"method": "Single points in Gaussian bases in our DFT code, on PBE0-D3(BJ) structures, for the single steps that a search with the learned potential OrbMol-v2 found likeliest. Saddles have transition-state theory's rates, and bonds that break without one a ceiling, from rejoining at every collision. The rates are for 10 Pa of the vapour in 100 Pa of N2, and are forward ones alone, so less is lost where the products rejoin. Surfaces, chains and routes of several steps aren't counted, and can be far faster. Against 5 measured rates of silanes' and aluminium alkyls' eliminations at high pressure, the rates were off by a mean factor of 18.1 in ωB97M-V, 19.8 in PBE0-D3(BJ) and 86.0 in r²SCAN-D4. As free-energy barriers, in ωB97M-V, 8 differences between them of over 0.2 eV (0.68 on average) were 29% off, and 100% had the right sign. So ωB97M-V missed our pass mark (tenfold, with differences under 50% off and 85% right in sign). No transition metal's rate was checked, nor the slowing at low pressure. These rates aren't in the simulation.", "MoO2I2": {"fastest_at_400_°C": "MoO2I2 → MoO2I + I", "log10 of a ceiling on the calculated channels' forward rate per second at 200, 300 and 400 °C": {"ωB97M-V": [-12.8, -8.4, -5.3], "PBE0-D3(BJ)": [-15.4, -10.5, -7.0], "r²SCAN-D4": [-16.6, -11.4, -7.8], "ωB97M(2)": [-16.1, -11.0, -7.5], "CCSD(T)": [-15.3, -10.3, -6.9]}}, "SiH4": {"fastest_at_400_°C": "SiH4 → SiH2 + H2", "doubts": ["This molecule is one of the check's. At 837 °C and high pressure, ωB97M-V's rate for single molecules is 7.4 times too slow."], "log10 of the calculated channels' forward rate per second at 200, 300 and 400 °C": {"ωB97M-V": [-13.9, -9.4, -6.3], "PBE0-D3(BJ)": [-14.8, -10.2, -6.9], "r²SCAN-D4": [-15.2, -10.5, -7.2], "ωB97M(2)": [-14.9, -10.2, -7.0], "CCSD(T)": [-14.4, -9.8, -6.7]}}}}, "simulated_growth": {"about": "Simulated every 25 °C. Growth is the metal's atoms a nm² in the last cycle, and counts from 0.15. It's unlimited, as in chemical vapour deposition, if it's over 30 or if a dose of the precursor by itself still deposits over a quarter as much after 200 to 1,900 s of it, on the shared steps, which lack any traps or routes that this cycle's add. That deposit may then still be changing, by tenfold or more. What one reactant deposits otherwise is named at about that share, and etching is a net loss of the metal. Such rates assume an endless supply of gas. Self-limited growth needn't be saturated, since the cycle may clear the residues that stop a reactant by itself. A window is where growth is self-limited, the metal's share of the deposit is within 9 at.% of the film's, the precursor doesn't go on depositing with its residues, and no foreign solid is named. One is named only if it's favoured at the end of every dose (in unlimited growth, of the precursor's), among the elements and the incomplete set of compounds, nearly all binary, that were calculated. The face also has to hold over one atom a nm² of each of its foreign elements, even if only in whole ligands, so a solid may be favoured within a window too. Of several, the one that gains most for each of its atoms is named, though another may be more stable. All four functionals put every checked deposition from a halide, a carbonyl or RuO4 too far uphill, by about half of its enthalpy's mean size, so a lack of growth, or etching, may be false even where they agree.", "doubt": "SiO leaves as fast as its vapour pressure in the model allows at 525 to 550 °C in RPBE. That rate is an upper bound, and the pressure can be several powers of ten off, so any etching, onset or end of growth there is unsure. In rev-vdW-DF2 MoO2I2's dose is over 10,000 times its vapour pressure at 50 to 75 °C, so it would probably just condense there. The model doesn't let it, so any growth there may be false. Near or below the simulated amounts of O*, DFT's layers rebuild the face or react, so their saturation is unsure, and a real face may go on reacting.", "rev-vdW-DF2": {"outcomes": {"50 to 650 °C": "no growth of Mo, with solid Si favoured"}, "°C": [100, 150, 200, 250, 300, 350, 400], "Mo in a cycle": [0, 0, 0, 0, 0, 0, 0], "Mo from the precursor alone": [0, 0, 0, 0, 0.0086, 0, 0], "earlier_cycles_that_did_grow_where_the_last_doesn't,_if_ten_or_more": {"125 °C": 24}, "at_400_°C_where_the_cycles_give_no_growth": {"left_on_each_nm2": {"Si*": 18, "O*": 14}}}, "r²SCAN+rVV10": {"outcomes": {"50 to 650 °C": "no growth of Mo, with solid Si favoured"}, "°C": [100, 150, 200, 250, 300, 350, 400], "Mo in a cycle": [0, 0, 0, 0, 0, 0, 0], "Mo from the precursor alone": [0, 0, 0, 0.027, 0, 0, 0], "earlier_cycles_that_did_grow_where_the_last_doesn't,_if_ten_or_more": {"175 °C": 21}, "at_400_°C_where_the_cycles_give_no_growth": {"left_on_each_nm2": {"Si*": 18, "O*": 14}, "most_limiting_step": "The face is still slowly filling with O, of which the doses remove less than they bring."}}, "optB88-vdW": {"outcomes": {"50 to 650 °C": "no growth of Mo, with solid Si favoured"}, "°C": [100, 150, 200, 250, 300, 350, 400], "Mo in a cycle": [0.0095, 0, 0, 0, 0, 0, 0], "Mo from the precursor alone": [0, 0, 0.012, 0.025, 0, 0, 0], "at_400_°C_where_the_cycles_give_no_growth": {"left_on_each_nm2": {"Si*": 18, "O*": 14}, "most_limiting_step": "The face is still slowly filling with O, of which the doses remove less than they bring."}}, "RPBE": {"outcomes": {"50 to 500 °C": "no growth of Mo, with solid Si favoured", "525 °C": "self-limited growth, with solid Mo3Si favoured", "550 to 650 °C": "self-limited growth"}, "°C": [100, 150, 200, 250, 300, 350, 400], "Mo in a cycle": [0, 0, 0, 0, 0, 0, 0], "Mo from the precursor alone": [0, 0, 0, 0, 0, 0, 0], "at_400_°C_where_the_cycles_give_no_growth": {"left_on_each_nm2": {"Si*": 18, "O*": 14}}}, "rev-vdW-DF2, if every adsorbate crowds every other": {"50 to 325 °C": "no growth of Mo, with solid SiO2 favoured", "350 to 500 °C": "no growth of Mo, with solid MoO2 favoured", "525 to 550 °C": "no growth of Mo, with solid SiO2 favoured", "575 to 650 °C": "no growth of Mo, with solid MoSi2 favoured"}, "rev-vdW-DF2, if a metal atom can join or leave the film with one halogen, as at a kink": {"50 to 650 °C": "no growth of Mo, with solid Si favoured"}}, "one_simulated_cycle": {"about": "Cycle 100 of rev-vdW-DF2's simulation at 400 °C, on each nm². Only the largest amounts are given.", "doses": [{"dose": "MoO2I2", "gases_given_off_less_taken_up": {}, "left_after_its_purge": {"Si*": 18, "O*": 14}}, {"dose": "SiH4", "gases_given_off_less_taken_up": {}, "left_after_its_purge": {"Si*": 18, "O*": 14}}]}, "simulated_window_up_to_400_°C": {"rev-vdW-DF2": "none", "r²SCAN+rVV10": "none", "optB88-vdW": "none", "RPBE": "none", "agreement": "No functional has one.", "rev-vdW-DF2, if every adsorbate crowds every other": "none", "rev-vdW-DF2, if the steps whose tops weren't found have no barrier": "none", "rev-vdW-DF2, if a metal atom can join or leave the film with one halogen, as at a kink": "none"}}